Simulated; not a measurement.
{"formula": "Cs4TlI5", "space_group": "I4", "property": "relaxed structure and formation energy", "method": {"name": "r²SCAN+rVV10", "program": "our DFT code"}, "notes": ["A learned potential took the relaxation's first steps, and DFT finished it. No distortion of lower symmetry was looked for, except any that an order of spins or orbitals brings, so the crystal may be unstable against one.", "The values with spin–orbit coupling rest on a further run, with no atom moved. All the others leave it out. In our tests on six compounds, our DFT code and VASP differed by 0.01 eV per atom on average in the coupling's effect on the formation energy.", "The hull is built from a list of measured and predicted phases of these elements, in the same method. Most of those were relaxed by a learned potential and then loosely by DFT, which in a few left the potential's cell as it was.", "Without spin–orbit coupling, which lowers free atoms of Tl, Pb, Bi and Po, the cohesive energy is too high.", "A label such as I1 counts that element's sites, in the structure's order.", "The formation energy is relative to bcc Cs, hcp Tl and solid I₂.", "Our list of phases has no other structure of this formula, so none was compared.", "Without spin–orbit coupling, the gap in r²SCAN+rVV10 of a halide of Tl or Pb is typically about 10% too narrow.", "With spin–orbit coupling a gap in r²SCAN+rVV10 is usually too narrow, so it needn't be nearer the real one than the gap without."], "values": {"formation_energy_eV_per_atom": -1.538, "energy_above_hull_meV_per_atom": 49, "cohesive_energy_eV_per_atom": 2.81, "band_gap_eV": 3.86, "gap_is_direct": false, "least_direct_gap_eV": 3.87, "density_g_per_cm3": 4.26, "volume_Å3_per_atom": 53.46, "magnetic_order": "none", "formation_energy_with_spin_orbit_eV_per_atom": -1.51, "band_gap_with_spin_orbit_eV": 3.4, "least_direct_gap_with_spin_orbit_eV": 3.4, "dimensions_of_bonding": 3, "is_polar": true, "nearest_neighbours_Å": {"Tl–I": 3.46, "Cs–I": 3.75}, "neighbours": {"Cs": "6 I at 3.75 to 3.89 Å [CsI₆ octahedron, angles 83 to 94°]", "Tl": "6 I (1 at 3.46, 4 at 3.56 and 1 at 4.11 Å)", "I1": "2 Tl at 3.46 and 4.11 Å and 4 Cs at 3.75 Å", "I2": "1 Tl at 3.56 Å and 5 Cs at 3.79 to 3.89 Å"}, "lowest_mixture_of_other_formulas": [{"formula": "CsI", "space_group": "Pm-3m", "share_of_atoms": 0.8, "formation_energy_eV_per_atom": -1.802, "structure_is_from": "the Materials Project"}, {"formula": "TlI", "space_group": "Cmcm", "share_of_atoms": 0.2, "formation_energy_eV_per_atom": -0.724, "structure_is_from": "the Materials Project"}], "energy_above_that_mixture_meV_per_atom": 49}, "structure": {"cell": {"a": 11.886, "c": 7.568}, "sites": [["Cs", "8c", 0.0941, 0.3003, 0], ["Tl", "2a", 0, 0, 0.4955], ["I", "2a", 0, 0, 0.0388], ["I", "8c", 0.0958, 0.2834, 0.5001]], "relaxed_in": "r²SCAN+rVV10", "before_relaxation": {"source": "a calculated one from the Alexandria database", "space_group": "I4", "cell": {"a": 12.156, "c": 7.779}, "sites": [["Cs", "8c", 0.0966, 0.2991, 0], ["Tl", "2a", 0, 0, 0.4797], ["I", "2a", 0, 0, 0.0423], ["I", "8c", 0.0944, 0.2851, 0.5]]}}, "notes_on_the_results": {"notes": ["Through its 6 I, Tl shares corners with 2 Tl (Tl–I–Tl 180°). That count leaves out Cs.", "No moments survive from a start with parallel spins.", "The band gap is indirect, from the zone-boundary point k = (0.5, 0.5, 0.5) to a point near k = (0, 0, 0.5). The least direct gap lies at the zone-boundary point k = (0.5, 0, 0.5). Here k is in the reciprocal axes of the conventional cell."], "on_the_method": {"known_error": "On compounds with a large volume per atom in our tests, it missed measured formation enthalpies by 0.06 eV per atom and volumes by 1.7% on average. Its competing phases and elements may have used any of our builds. Put on one zero, their energies agreed within 0.13 meV per atom in nine of ten, but about one magnetic run in fifty ended in another state."}}, "run_times": {"relaxation_and_ground_state": ["The learned potential PET-MAD, first guess at the structure, which DFT may not use (10 atoms): 9 s on 4 vCPUs (Intel Xeon).", "Our DFT code, r²SCAN+rVV10 single point, 2 runs (10 atoms, 3×3×3 k-mesh): 15 s and 22 s (spin-polarised) on 4 vCPUs (Intel Xeon).", "Our DFT code, r²SCAN+rVV10 relaxation, 2 runs (10 atoms): 8 s (96 k-points, 2 steps) and 17 s (3×3×3 k-mesh, 7 steps) on 16 vCPUs.", "Our DFT code, r²SCAN+rVV10 single point with band energies, 2 runs (10 atoms, 3×3×3 k-mesh): 10 s (bands at 26 k-points) and 18 s (bands at 46 k-points) on 16 vCPUs (Intel Xeon).", "Our DFT code, r²SCAN+rVV10+SOC single point with band energies, 2 runs (10 atoms, 3×3×3 k-mesh): 10 s (with a search for the band edges over many further k-points) and 22 s (bands at 11 k-points) on 16 vCPUs (AMD EPYC).", "Together these used 26 vCPU-minutes."]}}